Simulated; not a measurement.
{"material": "Pm-3m PrCd(111) on P6₃/mmc Ti₂AlN(0001)", "family": "joints between two conductors", "design": {"substrate": "Ti2AlN", "film": "PrCd", "fit": 1}, "method": "One abrupt interface between two stoichiometric slabs in vacuum, at 0 K, with the film strained to the substrate. Indices are on the axes of each space group's standard setting. Each crystal was relaxed beforehand in r²SCAN+rVV10 in VASP. The learned potential PET-MAD ranked its faces and endings, and with D3 chose the arrangement, and but for magnetic metals and some other magnets set the film's thinning and inner displacements and each slab's far face, which DFT holds as they are. r²SCAN+rVV10 in our DFT code (PAW, 480 eV, dipole correction) relaxed up to 6 Å on each side of the interface, and the same atoms of each slab alone, for up to three pairs of endings. The values are those of the pair with the highest work of separation less the cost of its two cuts, which is the potential's less what the bare slabs gain in DFT.", "check_against_measurements": {"summary": "The works were compared with published values for 30 pairs. The 6 pairs of solid elements, whose values rest on estimated surface energies, were 0.27 J/m² off (root mean square), but the 24 of a metal on a carbide, nitride or boride, mostly measured as liquid drops and then raised by 28% (the median by which the solid metals' calculated surface energies exceed their liquids' measured surface tensions), were 1.3 J/m² too high on average, and their differences hardly beat predicting none (1.15 against 1.26 J/m²). The work functions of 41 faces, nearly all of elements, were 0.31 eV off, and 0.11 eV too low on average. Works between other compounds, and the distance, are unchecked. About a fifth of the library was added after this comparison: most of its magnets, ordered alloys and semimetals, every crystal of over 24 atoms, and those with Pr, Nd or a noble gas.", "properties": {"work of separation": {"bar": "missed, with an error in a change of 1.18 J/m², against a bar of 0.45 and 1.44 for predicting no change", "least_change_taken_as_resolved": "1.45 J/m²"}, "contact potential": {"bar": "missed, with an error in a change of 0.41 eV, against a bar of 0.30 and 0.82 for predicting no change", "least_change_taken_as_resolved": "0.45 eV"}}}, "warnings": ["The 4f electrons of Pr are held in the core, as for a trivalent atom, by pslibrary's PAW files with an added f projector that was set by agreement with VASP.", "Nothing tests how far the two crystals would react in time, or whether this interface could be grown. Other faces, endings or oxygen contents can give very different values."], "caution": "Some of these results are doubtful; see the notes after them.", "substrate": {"formula": "Ti2AlN", "space_group": "P6_3/mmc", "lattice_lengths_A": [2.975, 2.975, 13.605], "face": "(0001)", "cells_in_the_ending": 1, "outer_planes_before_relaxing": "Ti, N at 1.2 Å, Ti at 2.3 Å", "on_the_relaxed_bare_face": "each element's outermost atom lies at a depth of 0.0 Å for Ti, 1.1 Å for N and 4.5 Å for Al", "bare_work_function_eV": 4.87}, "film": {"formula": "PrCd", "space_group": "Pm-3m", "lattice_lengths_A": [3.85, 3.85, 3.85], "face": "(111)", "cells_in_the_ending": 1, "outer_planes_before_relaxing": "Cd, Pr at 1.1 Å, Cd at 2.2 Å", "on_the_relaxed_bare_face": "each element's outermost atom lies at a depth of 0.0 Å for Cd and 0.9 Å for Pr", "note": "The lattice lengths are the unstrained crystal's, and the bare levels the strained film's.", "bare_work_function_eV": 3.79}, "fit": "4 cells of PrCd(111) on 13 of Ti₂AlN(0001), with [1-10] along [7-5-20], in 99.7 Å² and 152 atoms; the film is strained by −1.5% and −1.5% in the plane and +1.5% along its normal", "values": {"work_of_separation_J_per_m2": 2.78, "shortest_distance_across_A": 2.76, "contact_potential_eV": -1.08}, "standard_errors": {}, "definitions": {"work_of_separation_J_per_m2": "The energy to part the interface into two relaxed slabs, with the film still strained.", "shortest_distance_across_A": "The shortest distance between an atom of the substrate and one of the film.", "contact_potential_eV": "The film's work function less the substrate's, on the bare faces that join."}, "search": ["the learned potential PET-MAD, with D3's dispersion, relaxed 64 placings of 4 pairs of endings, and has a work of separation of 3.06 J/m² for this one", "Ti₂AlN ends, before relaxing and in one cell of its face, in Ti, N at 1.2 Å, Ti at 2.3 Å", "PrCd ends, before relaxing and in one cell of its face, in Cd, Pr at 1.1 Å, Cd at 2.2 Å", "the potential has no spin, and was given La in place of Pr"], "other_endings": ["in the same DFT with PrCd ending in Pr, Cd at 1.1 Å, Pr at 2.2 Å, which ranks 0.30 J/m² behind: contact potential −2.40 eV and work of separation 2.45 J/m², with a bare work function of 2.47 eV for PrCd and Pr–Ti nearest across (its joined cell's furthest atom, of Cd, moved 0.73 Å)", "in the same DFT with Ti₂AlN ending in Al, Ti at 2.2 Å, which ranks 0.67 J/m² behind: contact potential −0.25 eV and work of separation 2.13 J/m², with a bare work function of 4.04 eV for Ti₂AlN and Cd–Al nearest across (its joined cell's furthest atom, of Cd, moved 0.80 Å)"], "bonding": "shortest distance across 2.76 Å (Cd–Ti, the film's atom first); contacts within 1.17 times their covalent radii and 0.7 Å of both atoms' shortest: Cd–Ti 15.1 per nm² at 2.76–3.11 Å, Pr–Ti 7.0 per nm² at 3.05–3.44 Å", "structure": {"cell_A": [[-2.975, 10.306, 0.0], [-7.438, -7.73, 0.0], [0.0, 0.0, 40.32]], "symbols": "Al Ti N Ti Al Ti N Ti Al Ti N Ti Al Ti N Ti Al Ti N Ti Al Ti N Ti Al Ti N Ti Al Ti N Ti Al Ti N Ti Al Ti N Ti Al Ti N Ti Al Ti N Ti Al Ti N Ti Al Ti N Ti Al Ti N Ti Al Ti N Ti Al Ti N Ti Al Ti N Ti Al Ti N Ti Al Ti N Ti Al Ti N Ti Al Ti N Ti Al Ti N Ti Al Ti N Ti Al Ti N Ti Al Ti N Ti Pr Cd Pr Cd Pr Cd Pr Cd Pr Cd Pr Cd Pr Cd Pr Cd Pr Cd Pr Cd Pr Cd Pr Cd Pr Cd Pr Cd Pr Cd Pr Cd Pr Cd Pr Cd Pr Cd Pr Cd Pr Cd Pr Cd Pr Cd Pr Cd", "substrate_atoms": 104, "positions_from_the_learned_potential_A": [[-5.95, -3.44, 7.27], [-4.46, -4.3, 9.49], [-5.95, -5.15, 10.67], [-5.95, -3.44, 11.83], [-4.46, -4.29, 14.03], [-5.94, -3.44, 16.24], [-5.95, -5.15, 17.37], [-4.5, -4.31, 18.61], [-7.44, -0.86, 7.27], [-5.95, -1.72, 9.49], [-7.44, -2.58, 10.67], [-7.44, -0.86, 11.83], [-5.95, -1.72, 14.03], [-7.44, -0.85, 16.24], [-7.44, -2.58, 17.37], [-5.94, -1.72, 18.5], [-8.92, 1.71, 7.27], [-7.44, 0.86, 9.49], [-8.93, 0.0, 10.67], [-8.93, 1.72, 11.83], [-7.44, 0.86, 14.03], [-8.92, 1.71, 16.27], [-8.92, 0.01, 17.4], [-7.41, 0.83, 18.61], [-4.46, -0.86, 7.27], [-2.98, -1.72, 9.49], [-4.46, -2.58, 10.67], [-4.46, -0.86, 11.83], [-2.98, -1.72, 14.03], [-4.45, -0.86, 16.25], [-4.45, -2.59, 17.41], [-2.99, -1.72, 18.57], [-5.95, 1.71, 7.27], [-4.46, 0.86, 9.49], [-5.95, 0.0, 10.67], [-5.95, 1.72, 11.83], [-4.46, 0.86, 14.03], [-5.95, 1.71, 16.25], [-5.95, -0.01, 17.37], [-4.5, 0.86, 18.54], [-7.44, 4.29, 7.27], [-5.95, 3.43, 9.49], [-7.44, 2.58, 10.67], [-7.44, 4.29, 11.83], [-5.95, 3.44, 14.03], [-7.44, 4.3, 16.25], [-7.44, 2.56, 17.4], [-5.95, 3.43, 18.46], [-2.97, 1.71, 7.27], [-1.49, 0.86, 9.49], [-2.98, 0.0, 10.67], [-2.98, 1.72, 11.83], [-1.49, 0.86, 14.03], [-2.97, 1.72, 16.27], [-2.98, 0.01, 17.43], [-1.48, 0.86, 18.57], [-4.46, 4.29, 7.27], [-2.98, 3.43, 9.49], [-4.46, 2.58, 10.67], [-4.46, 4.29, 11.83], [-2.98, 3.44, 14.03], [-4.46, 4.29, 16.25], [-4.44, 2.58, 17.4], [-2.97, 3.46, 18.61], [-5.95, 6.87, 7.27], [-4.46, 6.01, 9.49], [-5.95, 5.15, 10.67], [-5.95, 6.87, 11.83], [-4.46, 6.01, 14.03], [-5.95, 6.87, 16.27], [-5.96, 5.16, 17.4], [-4.45, 5.98, 18.54], [-7.44, -6.01, 7.27], [-8.93, 3.43, 9.49], [-0.0, 0.0, 10.67], [-7.44, -6.01, 11.83], [-8.93, 3.44, 14.03], [-7.45, -6.03, 16.25], [-10.4, 2.57, 17.43], [-8.91, 3.46, 18.53], [-1.49, 4.29, 7.27], [-7.44, -4.3, 9.49], [-1.49, 2.58, 10.67], [-1.49, 4.29, 11.83], [-7.44, -4.29, 14.03], [-1.5, 4.29, 16.25], [-1.51, 2.57, 17.41], [-7.45, -4.31, 18.5], [-2.97, 6.87, 7.27], [-8.93, -1.72, 9.49], [-2.98, 5.15, 10.67], [-2.98, 6.87, 11.83], [-8.93, -1.72, 14.03], [-2.98, 6.88, 16.25], [-2.97, 5.15, 17.37], [-8.94, -1.71, 18.5], [-1.49, -0.86, 7.27], [-2.98, 8.59, 9.49], [-4.46, 7.73, 10.67], [-1.49, -0.86, 11.83], [-2.98, 8.59, 14.03], [-1.49, -0.86, 16.27], [-4.47, 7.72, 17.43], [-2.97, 8.57, 18.57], [-6.72, 0.43, 33.05], [-5.97, 3.44, 31.91], [-3.74, 1.29, 30.85], [-6.71, 0.44, 29.76], [-5.96, 3.44, 28.49], [-3.73, 1.3, 27.36], [-6.7, 0.44, 26.23], [-5.96, 3.45, 24.77], [-3.7, 0.97, 23.94], [-7.07, 0.6, 22.9], [-5.92, 3.43, 21.36], [-3.2, 1.68, 20.86], [-5.23, -4.72, 33.05], [-4.49, -1.71, 31.91], [-5.23, 6.45, 30.85], [-5.22, -4.71, 29.76], [-4.47, -1.71, 28.49], [-5.21, 6.45, 27.36], [-5.21, -4.71, 26.23], [-4.43, -1.89, 25.08], [-4.93, 6.62, 23.94], [-4.87, -4.48, 22.9], [-4.74, -1.19, 21.56], [-5.81, 6.68, 20.86], [-3.0, 4.29, 33.05], [-2.26, 7.3, 31.91], [-7.46, -2.57, 30.85], [-2.99, 4.3, 29.76], [-2.24, 7.31, 28.49], [-7.45, -2.56, 27.36], [-2.98, 4.31, 26.23], [-9.53, -0.31, 25.07], [-7.42, -2.56, 24.08], [-2.89, 3.89, 22.88], [-2.55, 6.81, 21.54], [-7.45, -2.58, 20.78], [-1.51, -0.86, 33.05], [-0.77, 2.15, 31.91], [-8.95, 2.58, 30.85], [-1.5, -0.85, 29.76], [-0.76, 2.16, 28.49], [-8.93, 2.59, 27.36], [-1.5, -0.85, 26.23], [-0.91, 2.23, 25.07], [-9.25, 2.72, 23.94], [-1.48, -0.85, 21.21], [-7.57, -5.61, 21.55], [-8.81, 1.94, 20.85]], "relaxed_positions_A": [[-5.95, -3.44, 7.27], [-4.46, -4.3, 9.49], [-5.95, -5.15, 10.67], [-5.95, -3.44, 11.83], [-4.46, -4.29, 14.03], [-5.94, -3.44, 16.26], [-5.95, -5.15, 17.42], [-4.47, -4.3, 18.62], [-7.44, -0.86, 7.27], [-5.95, -1.72, 9.49], [-7.44, -2.58, 10.67], [-7.44, -0.86, 11.83], [-5.95, -1.72, 14.03], [-7.44, -0.85, 16.26], [-7.44, -2.58, 17.39], [-5.94, -1.72, 18.52], [-8.92, 1.71, 7.27], [-7.44, 0.86, 9.49], [-8.93, 0.0, 10.67], [-8.93, 1.72, 11.83], [-7.44, 0.86, 14.03], [-8.93, 1.72, 16.29], [-8.92, 0.01, 17.44], [-7.43, 0.86, 18.61], [-4.46, -0.86, 7.27], [-2.98, -1.72, 9.49], [-4.46, -2.58, 10.67], [-4.46, -0.86, 11.83], [-2.98, -1.72, 14.03], [-4.45, -0.86, 16.27], [-4.45, -2.59, 17.44], [-2.99, -1.73, 18.63], [-5.95, 1.71, 7.27], [-4.46, 0.86, 9.49], [-5.95, 0.0, 10.67], [-5.95, 1.72, 11.83], [-4.46, 0.86, 14.03], [-5.95, 1.72, 16.26], [-5.95, 0.0, 17.42], [-4.49, 0.85, 18.57], [-7.44, 4.29, 7.27], [-5.95, 3.43, 9.49], [-7.44, 2.58, 10.67], [-7.44, 4.29, 11.83], [-5.95, 3.44, 14.03], [-7.44, 4.3, 16.27], [-7.44, 2.57, 17.44], [-5.95, 3.44, 18.52], [-2.97, 1.71, 7.27], [-1.49, 0.86, 9.49], [-2.98, 0.0, 10.67], [-2.98, 1.72, 11.83], [-1.49, 0.86, 14.03], [-2.98, 1.71, 16.29], [-2.98, -0.0, 17.48], [-1.49, 0.88, 18.62], [-4.46, 4.29, 7.27], [-2.98, 3.43, 9.49], [-4.46, 2.58, 10.67], [-4.46, 4.29, 11.83], [-2.98, 3.44, 14.03], [-4.46, 4.29, 16.26], [-4.45, 2.58, 17.44], [-2.97, 3.45, 18.61], [-5.95, 6.87, 7.27], [-4.46, 6.01, 9.49], [-5.95, 5.15, 10.67], [-5.95, 6.87, 11.83], [-4.46, 6.01, 14.03], [-5.94, 6.88, 16.29], [-5.95, 5.16, 17.44], [-4.43, 5.99, 18.56], [-7.44, -6.01, 7.27], [-8.93, 3.43, 9.49], [-0.0, 0.0, 10.67], [-7.44, -6.01, 11.83], [-8.93, 3.44, 14.03], [-7.44, -6.02, 16.27], [-10.41, 2.58, 17.48], [-8.92, 3.47, 18.57], [-1.49, 4.29, 7.27], [-7.44, -4.3, 9.49], [-1.49, 2.58, 10.67], [-1.49, 4.29, 11.83], [-7.44, -4.29, 14.03], [-1.5, 4.29, 16.26], [-1.5, 2.58, 17.44], [-7.44, -4.3, 18.52], [-2.97, 6.87, 7.27], [-8.93, -1.72, 9.49], [-2.98, 5.15, 10.67], [-2.98, 6.87, 11.83], [-8.93, -1.72, 14.03], [-2.98, 6.88, 16.27], [-2.97, 5.15, 17.42], [-8.93, -1.71, 18.52], [-1.49, -0.86, 7.27], [-2.98, 8.59, 9.49], [-4.46, 7.73, 10.67], [-1.49, -0.86, 11.83], [-2.98, 8.59, 14.03], [-1.49, -0.86, 16.3], [-4.46, 7.73, 17.47], [-2.96, 8.58, 18.62], [-6.72, 0.42, 33.03], [-5.97, 3.43, 31.89], [-3.74, 1.28, 30.83], [-6.71, 0.43, 29.74], [-5.96, 3.43, 28.47], [-3.72, 1.29, 27.34], [-6.7, 0.43, 26.21], [-5.95, 3.45, 25.01], [-3.68, 1.09, 24.03], [-7.07, 0.49, 22.88], [-5.96, 3.44, 21.58], [-3.34, 1.72, 20.91], [-5.23, -4.74, 33.03], [-4.48, -1.73, 31.89], [-5.23, 6.43, 30.83], [-5.22, -4.72, 29.74], [-4.47, -1.72, 28.47], [-5.21, 6.44, 27.34], [-5.21, -4.72, 26.21], [-4.46, -1.83, 25.13], [-5.07, 6.6, 24.02], [-4.97, -4.44, 22.88], [-4.7, -1.26, 21.56], [-5.78, 6.58, 20.91], [-3.0, 4.28, 33.03], [-2.25, 7.29, 31.89], [-7.46, -2.58, 30.83], [-2.99, 4.29, 29.74], [-2.24, 7.3, 28.47], [-7.44, -2.58, 27.34], [-2.98, 4.29, 26.21], [-9.58, -0.36, 25.13], [-7.44, -2.57, 24.11], [-2.87, 3.95, 22.9], [-2.5, 6.86, 21.56], [-7.43, -2.57, 20.84], [-1.51, -0.87, 33.03], [-0.77, 2.14, 31.89], [-8.95, 2.57, 30.83], [-1.5, -0.86, 29.74], [-0.75, 2.14, 28.47], [-8.93, 2.58, 27.34], [-1.49, -0.86, 26.21], [-0.85, 2.2, 25.13], [-9.11, 2.65, 24.02], [-1.48, -0.86, 21.2], [-7.7, -5.58, 21.57], [-8.77, 2.02, 20.92]], "largest_force_eV_per_A": 0.013}, "notes_on_the_results": {"warnings": ["The joined cell has rearranged, moving an atom of Cd in PrCd by 1.6 Å, and another search could end elsewhere."]}, "run_times": ["structure search with the learned potential PET-MAD and D3 (152 atoms): 283 s on 16 vCPUs (AMD EPYC).", "r²SCAN+rVV10 relaxation of a slab in our DFT code, 7 runs (48 to 152 atoms): 37 to 1,420 s each on 16 vCPUs (AMD EPYC, Intel Xeon).", "r²SCAN+rVV10 single point of a slab in our DFT code, 3 runs (152 atoms): 239 to 322 s each on 60 vCPUs (Intel Xeon).", "r²SCAN+rVV10 single point of a slab in our DFT code, 4 runs (48 to 104 atoms): 37 to 140 s each on 16 vCPUs (AMD EPYC, Intel Xeon)."]}